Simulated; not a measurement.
{"formula": "CaSeO4", "space_group": "Cmcm", "property": "refractive index and optical absorption", "method": {"name": "r²SCAN by independent particles, moved to HSE06's gap, without excitons, local fields, phonons or spin–orbit coupling", "program": "dft", "known_error": "In our tests on 54 crystals with direct gaps over 1.2 eV, it missed the refractive index measured below the gap by 3% on average, while Abbe numbers were about a quarter too high, and absorption near the edge was often only half the measured."}, "notes": ["The remaining notes are on the crystal's structure and ground state.", "The gap in r²SCAN is typically 20 to 30% too narrow, by our tests."], "structure": {"cell": {"a": 7.233, "b": 6.424, "c": 7.197}, "sites": [["Ca", "4c", 0, 0.1376, 0.25], ["Se", "4c", 0, 0.6446, 0.25], ["O", "8f", 0, 0.1971, 0.5706], ["O", "8g", 0.1817, 0.491, 0.25]], "relaxed_in": "r²SCAN", "starting_structure": "a calculated one from the Open Quantum Materials Database"}, "values": {"refractive_index_at_long_wavelengths": 1.71, "electronic_permittivity": 2.91, "refractive_index_at_589_nm": 1.73, "refractive_index_at_589_nm_by_polarisation": {"along a": 1.71, "along b": 1.76, "along c": 1.7}, "birefringence_at_long_wavelengths": 0.061, "birefringence_at_589_nm": 0.064, "abbe_number": 57, "onset_of_direct_absorption_at_1_per_μm_eV": 6.66, "onset_above_band_gap_eV": 0.73, "onset_of_direct_absorption_at_10_per_μm_eV": 7.01, "direct_absorption_at_589_nm_per_μm": 0, "efficiency_of_an_ideal_solar_cell_0.5_μm_thick_by_direct_absorption_percent": 0.0}, "ground_state": {"method": "r²SCAN", "program": "dft", "energy_above_hull_meV_per_atom": 0, "magnetic_order": "none"}, "notes_on_the_results": {"notes": ["Every transition is moved up by 1.29 eV, which makes the least direct gap 6.36 eV, as in HSE06. The band gap in HSE06 is 5.93 eV, and without phonons nothing is absorbed between the two.", "The transition across r²SCAN's least direct gap, at Γ, is forbidden or nearly so: its Kane energy 2|p|²/m is under 0.01 eV. The first transition at that point whose mean Kane energy is 1 eV or more lies 0.29 eV higher.", "Direct absorption that is under 1 per μm, but can still matter in a thick piece, begins at the least direct gap of 6.36 eV.", "Some polarisation reaches 1 per μm at 6.63 eV, and at 6.81 eV all of them do, a spread of 0.18 eV. By axis, it is first reached at 6.63 eV along a, 6.77 eV along b and 6.81 eV along c.", "Up to 13 eV, the mean ε₂, smoothed by 0.1 eV, has peaks of 2.7 at 8.4 eV, 4.0 at 9.7 eV, 3.7 at 10.9 eV and 4.3 at 11.9 eV.", "The onsets share the error of HSE06's gap. In our tests on crystals other than halides to which it gave 4 to 6 eV, HSE06 missed 14 measured band gaps by 0.4 eV on average, nearly always too narrow, and 28 edges of absorption by as much, either way."]}, "run_times": {"this_property": ["HSE06 single point (12 atoms, 32 k-points): 11 s on 16 vCPUs (AMD EPYC).", "r²SCAN single point with independent-particle optics (12 atoms, 108 k-points, 97 bands, k·p interpolation between the k-points): 55 s on 4 vCPUs (AMD EPYC).", "r²SCAN single point with independent-particle optics (12 atoms, 108 k-points, 1 k-point for the optics, 34 empty bands): 11 s on 4 vCPUs (AMD EPYC).", "Together these used 7.3 vCPU-minutes."]}}